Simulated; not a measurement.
{"formula": "SrHoAgTe3", "space_group": "P2_1/m", "property": "refractive index and optical absorption", "method": {"name": "r²SCAN+rVV10 by independent particles, moved to HSE06's gap, without excitons, local fields, phonons or spin–orbit coupling", "program": "our DFT code", "known_error": "We have no test with 4f electrons held in the core, and in our tests on 54 other crystals with direct gaps over 1.2 eV, it missed the refractive index measured below the gap by 3% on average."}, "notes": ["If p, d or f levels of Te form a band edge, spin–orbit coupling mixes them, which can brighten a weak or forbidden transition, though not one that parity forbids, and can shrink the spread between polarisations. The 4f electrons of Ho are held in the core, so every transition from or to them is missing, and the real crystal can absorb light below these onsets.", "The onsets share the error of HSE06's gap. In our tests on 80 compounds of Cu or Ag, HSE06 missed the measured gap by 0.35 eV on average, and was usually too narrow.", "The remaining notes are on the crystal's structure and ground state.", "Ho is calculated as trivalent, with its 4f electrons held in the core, so their moment and levels are left out. Its PAW file is pslibrary's, regenerated with an added f projector that was set by agreement with VASP.", "r²SCAN+rVV10 puts Cu's and Ag's filled d levels too high, so such a compound's gap is typically 0.6 to 1.1 eV too narrow, and can close.", "With spin–orbit coupling a gap in r²SCAN+rVV10 is usually too narrow, so it needn't be nearer the real one than the gap without.", "The ground state's values with spin–orbit coupling are our DFT code's without it, plus the changes that VASP finds in r²SCAN, since our DFT code can't add it with our PAW files that hold 4f electrons in the core."], "caution": "Some of these results are doubtful; see the notes after them.", "values": {"refractive_index_at_long_wavelengths": 2.8, "electronic_permittivity": 7.85, "refractive_index_at_589_nm": 3.18, "refractive_index_at_589_nm_by_polarisation": {"at 18° from c": 3.13, "at 32° from a": 3.19, "along b": 3.22}, "birefringence_at_long_wavelengths": 0.054, "birefringence_at_589_nm": 0.092, "abbe_number": null, "onset_of_direct_absorption_at_1_per_μm_eV": 1.78, "onset_above_band_gap_eV": 0.56, "onset_of_direct_absorption_at_10_per_μm_eV": 2.86, "direct_absorption_at_589_nm_per_μm": 1.6, "efficiency_of_an_ideal_solar_cell_0.5_μm_thick_by_direct_absorption_percent": 17.3}, "structure": {"cell": {"a": 8.83, "b": 4.383, "c": 9.929, "beta": 104.35}, "sites": [["Ag", "2e", 0.0814, 0.25, 0.0826], ["Sr", "2e", 0.1986, 0.25, 0.7524], ["Ho", "2e", 0.6786, 0.25, 0.6663], ["Te", "2e", 0.0928, 0.25, 0.3694], ["Te", "2e", 0.5656, 0.25, 0.3453], ["Te", "2e", 0.7381, 0.25, 0.9799]], "relaxed_in": "r²SCAN+rVV10", "starting_structure": "a calculated one from the Alexandria database"}, "ground_state": {"method": "r²SCAN+rVV10", "program": "our DFT code", "energy_above_hull_meV_per_atom": 0, "magnetic_order_without_4f_moments": "none"}, "notes_on_the_results": {"notes": ["Every transition is moved up by 0.34 eV, which makes the least direct gap 1.29 eV, as in HSE06. The band gap in HSE06 is 1.22 eV, and without phonons nothing is absorbed between the two.", "The transition across r²SCAN+rVV10's least direct gap, at Γ, is forbidden or nearly so: its Kane energy 2|p|²/m is under 0.01 eV. The first transition at that point whose mean Kane energy is 1 eV or more lies 1.11 eV higher.", "Direct absorption that is under 1 per μm, but can still matter in a thick piece, begins at the least direct gap of 1.29 eV.", "Some polarisation reaches 1 per μm at 1.65 eV, and at 2.08 eV all of them do, a spread of 0.42 eV. The first polarisation lies along b and the last at 31° from c, 90° apart.", "Up to 8 eV, the mean ε₂, smoothed by 0.1 eV, has a peak of 11 at 3.6 eV.", "Light of 589 nm lies above the direct gap, so the index there is the real part of a complex one, which we haven't tested and which can change fast with the wavelength. The mean index rises by 0.3500 from 656 to 486 nm, for an Abbe number of 6.2, which doesn't count, since the crystal absorbs at or near those wavelengths.", "Sunlight (AM1.5G) offers 39.0 mA/cm² above the band gap of 1.22 eV, of which a film 500 nm thick on a mirror, with no reflection at its front, absorbs 20.7 by direct transitions. With only the radiative loss of a perfect absorber with that gap, a film's efficiency would be 17.3%.", "Spin–orbit coupling, which is left out, narrows the least direct gap by an estimated 0.16 eV, and may move the onsets by as much. The absorption at 589 nm could then be much stronger.", "The remaining notes are on the crystal's structure and ground state.", "The ground state's band edges weren't searched for again with spin–orbit coupling, so its gap with that may be too wide."]}, "run_times": {"this_property": ["Our DFT code, HSE06 single point with band energies (12 atoms, 48 k-points, bands at 2 k-points): 4.1 min on 16 vCPUs (Intel Xeon).", "Our DFT code, HSE06 single point (12 atoms, 48 k-points): 3.1 min on 16 vCPUs (Intel Xeon).", "Our DFT code, r²SCAN+rVV10 single point with independent-particle optics (12 atoms, 80 k-points, 173 bands, k·p interpolation between the k-points): 2.8 min on 4 vCPUs (Intel Xeon).", "Our DFT code, r²SCAN+rVV10 single point with independent-particle optics (12 atoms, 80 k-points, 1 k-point for the optics, 40 empty bands): 28 s on 16 vCPUs (Intel Xeon).", "Together these used 2.2 vCPU-hours."]}}